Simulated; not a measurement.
{"series": "Scattering at the faces of Ti3Al (D019), flat and bare", "what_changes": "the face", "about": "These values are gathered from the members' own records, and the series may have further members that aren't given here. A pair of members is compared in the methods that have both. The methods disagree on it if two put it in opposite orders, each by more than any stated margin, and it's otherwise too close to tell if one is within that margin. Signs are counted likewise. A percentage is null where the mean size is within the margin. Agreement between methods doesn't show that they're right.", "quantities": [{"quantity": "drift_lost", "methods_and_checks": ["Plane-wave PAW DFT in the DFT code gave the probabilities with which the face reflects each Bloch state at the Fermi level of a half-infinite crystal into each other one. Boltzmann's equation then gave what that costs a current along the face, with the crystal's own band velocities and one mean free path for all states. Nothing is fitted. Each face is flat, and was relaxed in r²SCAN in its smallest repeat. All methods share those structures. Faces and their endings were chosen by their geometry, and not by their energies. drift_lost is 0 for a face that keeps every electron's velocity along it, and 1 for a diffuse one, and it passes 1 where electrons are turned back. One minus it is the specularity that gives a thick film the same resistivity under Fuchs' boundary condition on this crystal's own Fermi surface. That isn't the one that the free-electron formula would fit, nor the share that keeps its wavevector. The added resistivity times the thickness is for one such face on a film that is much thicker than the mean free path, and doesn't depend on that path. Both are means over the current's directions in the face, unless one is named. A point defect's cross-section is the rise in drift_lost over the flat bare face's, times the area for each defect. The atoms are frozen. Left out are roughness on scales beyond the cell, any conduction by surface states or by a covering layer itself, collisions while an electron lingers at the face, and a thin film's own quantised bands. This method missed its lab check. The main method differed from 14 measured rises in resistivity of thin single-crystal films, of 6 elemental metals, by a factor of 1.8 on average (all too low), with a guessed roughness or cover and the other face diffuse. In the one magnet it was over fourfold too low. It differed from 12 measured effects of covering or roughening a face by a factor of 2.0 on average, and on differences between one metal's covers did hardly better than predicting none. Nearly all of those measurements are from one laboratory. No compound has a firm check. Earlier calculations of scattering at faces missed too. For adsorbates in eight small cells, a cutoff of 570 eV, a thicker slab and a denser self-consistent mesh each moved drift_lost by at most 1.5%, four times the summed k-points by at most 3% (but one bare face's by 7%), and a deeper and finer relaxation by at most 6%. Cells 1.5 times as wide moved it by at most 3% for four rough faces and by +13% for an oxidised one, and raised four lone adsorbates' cross-sections by 0 to 23%. A smearing of 0.2 eV can itself change a face's reflections. Quantum wave packets, in tight-binding models fitted to DFT, were run on wide unrelaxed films 4 to 10 nm thick, with a lifetime of 15 fs. Their rise over the bulk's resistivity was the following multiple of this model's for the same finite film: 1.07 to 1.4 for rough Cu(111) and Cu(100), 1.4 to 1.6 for rough Rh(111), 1.6 to 2.4 for rough Mo(100), 0.8 to 0.9 for flat Cu(111), 1.2 to 1.3 for flat Rh(111), and 1.6 to 1.9 for flat Mo(100). On flat Cu(100) they gave a rise of 2 to 4%, where this model gives under 0.5%."], "members": [{"member": "Ti3Al(10-10), ending in Al and Ti that lies 0.85 Å above the next layer, of Ti"}, {"member": "Ti3Al(0001)"}]}, {"quantity": "one face's added resistivity times the film's thickness, in µΩ cm nm", "methods_and_checks": ["Plane-wave PAW DFT in the DFT code gave the probabilities with which the face reflects each Bloch state at the Fermi level of a half-infinite crystal into each other one. Boltzmann's equation then gave what that costs a current along the face, with the crystal's own band velocities and one mean free path for all states. Nothing is fitted. Each face is flat, and was relaxed in r²SCAN in its smallest repeat. All methods share those structures. Faces and their endings were chosen by their geometry, and not by their energies. drift_lost is 0 for a face that keeps every electron's velocity along it, and 1 for a diffuse one, and it passes 1 where electrons are turned back. One minus it is the specularity that gives a thick film the same resistivity under Fuchs' boundary condition on this crystal's own Fermi surface. That isn't the one that the free-electron formula would fit, nor the share that keeps its wavevector. The added resistivity times the thickness is for one such face on a film that is much thicker than the mean free path, and doesn't depend on that path. Both are means over the current's directions in the face, unless one is named. A point defect's cross-section is the rise in drift_lost over the flat bare face's, times the area for each defect. The atoms are frozen. Left out are roughness on scales beyond the cell, any conduction by surface states or by a covering layer itself, collisions while an electron lingers at the face, and a thin film's own quantised bands. This method missed its lab check. The main method differed from 14 measured rises in resistivity of thin single-crystal films, of 6 elemental metals, by a factor of 1.8 on average (all too low), with a guessed roughness or cover and the other face diffuse. In the one magnet it was over fourfold too low. It differed from 12 measured effects of covering or roughening a face by a factor of 2.0 on average, and on differences between one metal's covers did hardly better than predicting none. Nearly all of those measurements are from one laboratory. No compound has a firm check. Earlier calculations of scattering at faces missed too. For adsorbates in eight small cells, a cutoff of 570 eV, a thicker slab and a denser self-consistent mesh each moved drift_lost by at most 1.5%, four times the summed k-points by at most 3% (but one bare face's by 7%), and a deeper and finer relaxation by at most 6%. Cells 1.5 times as wide moved it by at most 3% for four rough faces and by +13% for an oxidised one, and raised four lone adsorbates' cross-sections by 0 to 23%. A smearing of 0.2 eV can itself change a face's reflections. Quantum wave packets, in tight-binding models fitted to DFT, were run on wide unrelaxed films 4 to 10 nm thick, with a lifetime of 15 fs. Their rise over the bulk's resistivity was the following multiple of this model's for the same finite film: 1.07 to 1.4 for rough Cu(111) and Cu(100), 1.4 to 1.6 for rough Rh(111), 1.6 to 2.4 for rough Mo(100), 0.8 to 0.9 for flat Cu(111), 1.2 to 1.3 for flat Rh(111), and 1.6 to 1.9 for flat Mo(100). On flat Cu(100) they gave a rise of 2 to 4%, where this model gives under 0.5%."], "members": [{"member": "Ti3Al(10-10), ending in Al and Ti that lies 0.85 Å above the next layer, of Ti"}, {"member": "Ti3Al(0001)"}]}]}